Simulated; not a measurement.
{"title": "SiHCl(g) → SiHCl*, at the two atoms of one dimer (bare Si and bare Si) on Si(001)-2×1", "sort": "addition to dangling bonds", "process": "epitaxy on Si from the vapour, or its doping, pretreatment or contamination", "equation": "SiHCl(g) → SiHCl*", "surface": "Si(001)-2×1: rows of dimers, eight to a cell. It is clean. The site is the two atoms of one dimer (Si and Si), which are bare. In the equation, * marks a group on the surface.", "molecules": ["chlorosilylene"], "series": [{"series": "addition to dangling bonds, as the reaction changes (crystal: Si; face: (001)-2×1; cover of the other sites: none; at the two atoms of one dimer (bare Si and bare Si))", "what_changes": "the reaction", "here": "SiHCl(g) → SiHCl*"}, {"series": "addition to dangling bonds, as the crystal changes (reaction: SiHCl(g) → SiHCl*; face: (001)-2×1; cover of the other sites: none; site: the two atoms of one dimer)", "what_changes": "the crystal", "here": "Si, at the two atoms of one dimer (bare Si and bare Si)"}, {"series": "addition to dangling bonds, as the face changes (reaction: SiHCl(g) → SiHCl*; crystal: Si; cover of the other sites: none)", "what_changes": "the face", "here": "(001)-2×1, at the two atoms of one dimer (bare Si and bare Si)"}, {"series": "addition to dangling bonds, as the cover of the other sites changes (reaction: SiHCl(g) → SiHCl*; crystal: Si; face: (001)-2×1; at the two atoms of one dimer (bare Si and bare Si))", "what_changes": "the cover of the other sites", "here": "none"}, {"series": "addition to dangling bonds, as the site changes (reaction: SiHCl(g) → SiHCl*; crystal: Si; face: (001)-2×1; cover of the other sites: none)", "what_changes": "the site", "here": "at the two atoms of one dimer (bare Si and bare Si)"}, {"series": "addition to dangling bonds, as the site's atoms change (reaction: SiHCl(g) → SiHCl*; crystal: Si; face: (001)-2×1; cover of the other sites: none; site: the two atoms of one dimer)", "what_changes": "the site's atoms", "here": "at the two atoms of one dimer (bare Si and bare Si)"}], "method": {"slab": "The slab has 7 atomic layers, and was built at the bulk's r²SCAN+rVV10 lattice constants. Its lowest two layers are held, as is the underside's ending of H. The top's reconstruction and cover were chosen, and weren't tested against others. For this record DFT relaxed all but the 64 held atoms of the slab's 144 (Si₁₁₂H₃₂), in a periodic cell of 15.37 by 15.37 Å at 90° (2.36 nm²) that is 27.5 Å high.", "dft": "Plane-wave PAW DFT in our DFT code, with a cutoff of 510 eV (around which the plane waves fade out), the single k-point (0.25, 0.25), Gaussian smearing of 0.02 eV and a dipole correction. Each gas is one molecule in a box, at the same cutoff. Structures were converged on r²SCAN+rVV10's own forces, to 0.03 eV/Å unless a doubt says otherwise, by our optimiser, in which a learned potential only chooses the next point. Each energy is then a single point with a search for lower electronic states, magnetic ones included. The values in HSE06-D3(BJ), rev-vdW-DF2 and RPBE are such single points on r²SCAN+rVV10's structures, and not those methods' own minima or saddles. RPBE has no dispersion term, so can put a state that dispersion binds, as it does a large adsorbed molecule, far too high.", "search": "Paths were searched with the potential PET-MAD (PET-MAD-S 1.6, learned from r²SCAN without spin), with D3(BJ) added. From 1 choice of reacting atoms it relaxed 107 poses with the bonds half made, tried to climb from 14 of them to saddles, and drove the bonds from 10 other starts, and found 7 paths, repeats included. One of the lowest paths was then tried in DFT. A lower path, or another reaction altogether, may exist. Any barrier between the gas and the path's start wasn't searched for in DFT.", "zero_point_terms": "They are harmonic, from the vibrations of 9 atoms at and around the reacting bonds, with all the others held. Each is for r²SCAN+rVV10's own states, and needn't suit a method whose value is between others."}, "known_errors": ["This sort of step missed our check against measurements. Against the measured activation energy of acetylene's sticking on Si(001), with zero-point terms added and the lowest of our mechanisms, r²SCAN+rVV10 was 0.50 eV too low (311% of its size). On the same structures the error was 0.48 eV (302%) in HSE06-D3(BJ), 0.41 eV (255%) in rev-vdW-DF2, 0.01 eV (6%) in RPBE. An apparent activation energy of sticking is only a rough measure of the saddle's energy from the gas.", "In 94 random steps of this kind, a second search with two to four times the tries found a path more than 0.1 eV lower, or one with no barrier, in 6, where barriers averaged 1.0 eV. Six slower ones hadn't ended, and neither search can find a mechanism that wasn't among its routes.", "On our structures, mostly of non-metals, VASP's single points repeated 133 of r²SCAN+rVV10's barriers to 0.008 eV on average (1% of their mean size), and 159 reaction energies to 0.012 eV (1%). A finer k-mesh moved such values by under 0.01 eV on average (under 1%), and by 0.17 eV at most.", "Energies are electronic ones, extrapolated to no smearing, with no zero-point, thermal or entropy terms and no spin–orbit coupling. They hold for this slab and coverage, and the slab's size wasn't varied for this case."], "reacting_bonds": {"site_and_mechanism": "the Si atom bridges the two sites", "bonds_to_form": ["Si145–Si11", "Si145–Si12"]}, "outcome": "No barrier was found along this path. DFT followed it downhill to the reacted state. It starts 0.36 eV below the reactants apart, with the gas's nearest atom 3.7 Å from one of the surface's.", "values": [{"quantity": "barrier from the path's start to its end", "definition": "No saddle was found, in r²SCAN+rVV10. The other methods didn't test that.", "eV": {"r²SCAN+rVV10": 0.0}}, {"quantity": "reaction energy", "definition": "The energy of the path's end less that of the reactants apart. It's negative where the step releases energy. The product is the minimum in which this path ends, and may not be the lowest.", "eV": {"r²SCAN+rVV10": -3.24, "HSE06-D3(BJ)": -3.2, "rev-vdW-DF2": -2.78, "RPBE": -2.38}, "agreement": "The slab's 3 methods with dispersion agree on the sign, and span 0.46 eV, or 14% of r²SCAN+rVV10's value. RPBE, without dispersion, has the same sign as r²SCAN+rVV10.", "zero_point_term_to_add_eV": {"r²SCAN+rVV10": 0.11}}], "notes": ["HSE06-D3(BJ)'s values are less sure, since the program warned of the surface before the step and the path's end (dispersion reference change)."], "states": {"about": "All of these are r²SCAN+rVV10's, unless a key names another method. An atom's number is its place in the cell, and a bonded neighbour is any atom within about 1.3 times the sum of the covalent radii, which at a saddle can be a mere contact. Energies count from the surface before the step, with any arriving gas far away. Stiff vibrations are the harmonic ones above 1300 cm⁻¹, of the atoms around the reacting bonds alone. Bader's charges are left out where their basins were doubtful, and on a slab with covalent bonds between like atoms, where their signs can mislead. Löwdin's are on another scale, and are too positive by the electrons that their orbitals miss, as their mean shows. A slab's gap and edges are those of the whole thin slab at its k-points, surface states and underside included, so they aren't the material's own. Those points omit Γ, so they can overstate even the slab's gap, and serve only to compare states. Where a molecule has no bound empty level, its LUMO is a state of its box. The dipole is the whole cell's, and is positive where its positive end is on top.", "in_order": [{"state": "the surface before the step", "is": "a minimum", "bonded_neighbours_Å": {"Si11": "Si12 2.34, Si23 2.39, Si27 2.39", "Si12": "Si24 2.33, Si28 2.33, Si11 2.34"}, "loewdin_charges_e": {"Si11": -0.12, "Si12": 0.24, "mean of all atoms": 0.04}, "gap_eV": {"r²SCAN+rVV10": 0.58, "HSE06-D3(BJ)": 0.96}, "band_edges_from_the_vacuum_eV": {"r²SCAN+rVV10": {"highest_filled": -5.34, "lowest_empty": -4.76}, "HSE06-D3(BJ)": {"highest_filled": -5.51, "lowest_empty": -4.55}}, "dipole_e_Å": -0.33}, {"state": "the arriving gas", "is": "a molecule of SiHCl", "stiff_vibrations_per_cm": [2000], "bonded_neighbours_Å": {"Si145": "H147 1.53, Cl146 2.08"}, "loewdin_charges_e": {"Si145": 0.46, "mean of all atoms": 0.06}, "homo_lumo_gap_eV": {"r²SCAN+rVV10": 2.43, "HSE06-D3(BJ)": 3.25}}, {"state": "the path's start", "is": "no minimum, but the point from which DFT's free relaxation began, as the potential's search placed it", "energy_eV": -0.36, "lengths_Å": {"Si145–Si11": 3.74, "Si145–Si12": 4.21}}, {"state": "the path's end", "is": "a minimum", "energy_eV": -3.24, "lengths_Å": {"Si145–Si11": 2.32, "Si145–Si12": 2.32}, "stiff_vibrations_per_cm": [2202], "bonded_neighbours_Å": {"Si11": "Si145 2.32, Si23 2.34, Si27 2.34, Si12 2.44", "Si12": "Si145 2.32, Si24 2.35, Si28 2.36, Si11 2.44", "Si145": "H147 1.48, Cl146 2.05, Si11 2.32, Si12 2.32"}, "loewdin_charges_e": {"Si11": -0.03, "Si12": -0.03, "Si145": 0.56, "mean of all atoms": 0.04}, "gap_eV": {"r²SCAN+rVV10": 0.63, "HSE06-D3(BJ)": 1.01}, "dipole_e_Å": -0.3}]}, "structures": {"about": "Positions in Å of the reacting groups and the atoms that hold them, with the vacuum along +z. The slab is periodic in its plane, so two bonded atoms may be printed a cell apart. The minima and saddles are r²SCAN+rVV10's.", "the path's start": "Si11 8.34 7.68 15.35; Si12 10.59 7.68 14.61; Si23 7.80 5.87 13.85; Si24 11.44 5.66 13.82; Si27 7.79 9.49 13.86; Si28 11.44 9.71 13.83; Si145 9.87 7.51 18.75; Cl146 9.32 5.72 19.67; H147 8.80 8.35 19.43", "the path's end": "Si11 8.45 7.70 14.90; Si12 10.89 7.69 14.89; Si23 7.80 5.76 13.76; Si24 11.41 5.66 13.80; Si27 7.79 9.62 13.75; Si28 11.42 9.71 13.80; Si145 9.68 7.75 16.87; Cl146 9.61 6.14 18.14; H147 9.64 9.01 17.65"}, "run_times": ["relaxations with the learned potential PET-MAD and D3(BJ) (144 atoms): 34 s on 8 vCPUs (AMD EPYC).", "r²SCAN+rVV10 relaxation in our DFT code, with the learned potential PET-MAD choosing the steps, 2 runs (144 atoms): 44 to 70 s each on 16 vCPUs (AMD EPYC).", "r²SCAN+rVV10 single point in our DFT code, with a search for lower electronic states, 4 runs (144 to 147 atoms): 110 to 227 s each on 16 vCPUs (AMD EPYC).", "search for the step's paths with the learned potential PET-MAD and D3(BJ) (147 atoms): 1,459 s on 16 vCPUs (AMD EPYC).", "r²SCAN+rVV10 relaxation of a molecule in our DFT code, with the learned potential PET-MAD choosing the steps (3 atoms): 22 s on 8 vCPUs (Intel Xeon).", "r²SCAN+rVV10 single point of a molecule in our DFT code, with a search for lower electronic states (3 atoms): 26 s on 8 vCPUs (AMD EPYC).", "r²SCAN+rVV10 search for saddles and their ends in our DFT code, with the learned potential PET-MAD choosing the steps (147 atoms): 290 s on 16 vCPUs (AMD EPYC).", "rev-vdW-DF2 single point of a molecule in our DFT code, with a search for lower electronic states (3 atoms): 26 s on 8 vCPUs (AMD EPYC).", "RPBE single point of a molecule in our DFT code, with a search for lower electronic states (3 atoms): 14 s on 8 vCPUs (AMD EPYC).", "HSE06-D3(BJ) single point of a molecule in our DFT code, with a search for lower electronic states (3 atoms): 21 s on 8 vCPUs (AMD EPYC).", "rev-vdW-DF2 single point in our DFT code, with a search for lower electronic states, 2 runs (144 to 147 atoms): 59 to 124 s each on 16 vCPUs (AMD EPYC).", "RPBE single point in our DFT code, with a search for lower electronic states, 2 runs (144 to 147 atoms): 51 to 97 s each on 16 vCPUs (AMD EPYC).", "HSE06-D3(BJ) single point in our DFT code, with a search for lower electronic states, 2 runs (144 to 147 atoms): 19 to 22 s each on one H200.", "r²SCAN+rVV10 force constants by finite differences in our DFT code, 2 runs (144 to 147 atoms): 368 to 843 s each on 16 vCPUs (AMD EPYC).", "r²SCAN+rVV10 force constants by finite differences in our DFT code (3 atoms): 46 s on 8 vCPUs (AMD EPYC)."]}